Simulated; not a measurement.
{"formula": "CsLiCoI4", "space_group": "P2_1/m", "property": "Bader charges", "method": {"name": "r²SCAN+U+rVV10 (U = 2.3 eV on Co), with Bader's analysis of the density", "program": "our DFT code", "known_error": "In our tests on over 100 crystals, our DFT code's and VASP's mean charges of an element differed by 0.01 e in the median, and by about 0.3 e at most, in perchlorates, where our DFT code's match a calculation with all the electrons."}, "notes": ["A Bader charge is not an oxidation state: in a salt it's usually smaller, and in an alloy it also counts how the atoms share the space.", "Our own script averages the atoms' charges, and gives any maximum of the density on a bond between two like atoms of a non-metal or metalloid to those atoms.", "The values leave out spin–orbit coupling.", "The remaining notes are on the crystal's structure and ground state.", "In our tests on five chlorides and bromides, the gap in r²SCAN with a U was up to 1.5 eV too narrow.", "r²SCAN+U+rVV10 can choose the wrong magnetic order, or give one to a crystal that really has none."], "values": {"mean_charges_e": {"Cs": 0.84, "Li": 0.91, "Co": 0.86, "I": -0.65}, "mean_basin_volumes_Å3": {"Cs": 41.5, "Li": 4.3, "Co": 15.1, "I": 51.5}}, "structure": {"cell": {"a": 6.572, "b": 8.099, "c": 10.621, "beta": 109.05}, "sites": [["Cs", "2e", 0.1889, 0.25, 0.394], ["Li", "2e", 0.3862, 0.25, 0.9972], ["Co", "2e", 0.6686, 0.25, 0.797], ["I", "2e", 0.7918, 0.25, 0.5893], ["I", "2e", 0.9824, 0.25, 1.0191], ["I", "4f", 0.4119, 0.0001, 0.7912]], "relaxed_in": "r²SCAN+U+rVV10 (U = 2.3 eV on Co)", "starting_structure": "a calculated one from the Alexandria database"}, "ground_state": {"method": "r²SCAN+U+rVV10", "program": "our DFT code", "energy_above_hull_meV_per_atom": 23, "magnetic_order": "antiferromagnetic"}, "run_times": {"this_property": ["Our DFT code, r²SCAN+U+rVV10 single point with Bader charges (28 atoms, 40 k-points, spin-polarised): 2.9 min on 16 vCPUs (Intel Xeon)."]}}